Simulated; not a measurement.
{"material": "amorphous Zr₀.₉Ga₀.₁O₁.₉₅ on 4H-SiC", "family": "amorphous insulators on GaN and silicon carbide", "design": {"channel": "4H-SiC", "host": "Zr", "guest": "Ga", "share": 0.1, "nitrogen": 0}, "what": "one cell of amorphous Zr₀.₉Ga₀.₁O₁.₉₅", "formula": "Ga4Zr31O68", "method": "Quenched from the melt with the learned potential PET-MAD, which also gave the vibrations, and relaxed with its cell in r²SCAN (our DFT code). The gap with vibrations is from one snapshot, so its difference from the gap at rest is noisy. A gap is at Γ. It passes over one filled level for every 20 anions, and up to as many empty ones that are spread over fewer than ten atoms. The optical permittivity is from r²SCAN in VASP.", "check_against_measurements": {"summary": "Barriers for holes were compared with 18 photoemission values from three groups, mostly of simple oxides on GaN. A change of insulator within one group's values was 0.63 eV off, against 1.03 eV for predicting no change, but among the metal oxides alone it was hardly better than predicting no change. Barriers for electrons failed the same check (1.6 eV off, no better than no change), and oxynitrides, the interface's own dipole and the other properties are unchecked.", "properties": {"barrier for holes": {"bar": "missed, with an error in a change of 0.63 eV, where 0.5 was allowed and predicting no change gives 1.03", "least_change_taken_as_resolved": "0.65 eV"}}, "failed": {"barrier for electrons": "an error in a change of 1.63 eV, against a bar of 0.50 and 1.60 for predicting no change"}}, "known_limit": "Against 12 measured cases on GaN and SiC, ten of this method's conduction edges were within about 0.8 eV, as often high as low. MgO's was about 3 eV too low, and that of an oxide of Al and Ti 1.5 eV too high. So a change in the barrier for electrons between insulators was no better than predicting none.", "caveats": ["By our own rule, a cell is partly crystallised if its cations' strongest Bragg peak is over half a perfect crystal's. Glassy ones have 0.15 to 0.4 of it, and some lie between.", "The hybrid's gaps of these glasses can miss those of real films by about 2 eV either way. Silica's is 9.9 eV against a measured 8.9 (Afanas'ev and Stesmans, 2000), and MgO's barriers on GaN are 2.3 eV for holes and 0.1 for electrons, against a measured 1.2 and 2.8 (Supardan and colleagues, 2019)."], "quench_ps": 14.1, "partly_crystallised": false, "density_g_cm3": 5.179, "optical_permittivity_zz": 4.426, "gap_ev": {"r2scan": 4.214, "hse06": 5.286, "dielectric_dependent_pbe0": 5.825, "dielectric_dependent_pbe0_with_vibrations": 5.568}, "cations": {"Ga": {"anions_around": 5.0, "median_bond_angstrom": 1.911}, "Zr": {"anions_around": 6.452, "median_bond_angstrom": 2.135}}, "largest_force_left_ev_angstrom": 0.041, "structure_from_learned_potential": {"lattice_angstrom": [[11.041, 0.0, 0.0], [0.0, 11.041, 0.0], [0.0, 0.0, 11.041]], "sites_fractional": [["O", 0.6188, 0.2461, 0.8935], ["O", 0.9831, 0.3209, 0.0293], ["O", 0.5938, 0.5478, 0.4049], ["O", 0.3108, 0.4262, 0.0819], ["Zr", 0.0597, 0.8859, 0.2668], ["Zr", 0.5569, 0.3494, 0.7679], ["O", 0.0533, 0.4276, 0.4633], ["Zr", 0.3881, 0.5777, 0.4474], ["O", 0.6884, 0.364, 0.2539], ["O", 0.3093, 0.5848, 0.916], ["Zr", 0.444, 0.8585, 0.0011], ["O", 0.6246, 0.5818, 0.12], ["Zr", 0.8736, 0.1099, 0.3796], ["O", 0.1582, 0.1919, 0.1682], ["O", 0.2193, 0.9354, 0.3808], ["Zr", 0.8489, 0.8283, 0.4793], ["Zr", 0.1261, 0.0584, 0.5579], ["Zr", 0.1216, 0.3066, 0.3202], ["O", 0.4089, 0.0537, 0.2358], ["Zr", 0.9133, 0.9857, 0.793], ["O", 0.447, 0.756, 0.3874], ["Zr", 0.578, 0.9738, 0.2698], ["O", 0.1526, 0.4024, 0.8497], ["Ga", 0.3105, 0.4162, 0.9021], ["O", 0.3659, 0.4057, 0.4703], ["O", 0.1282, 0.7151, 0.2358], ["O", 0.8031, 0.2391, 0.5056], ["O", 0.4881, 0.2683, 0.152], ["O", 0.9102, 0.0174, 0.2252], ["O", 0.2771, 0.7848, 0.0515], ["Zr", 0.4854, 0.4475, 0.1229], ["O", 0.929, 0.7666, 0.3251], ["O", 0.7668, 0.9991, 0.4975], ["Zr", 0.3992, 0.9948, 0.7284], ["O", 0.0291, 0.1914, 0.4576], ["O", 0.3167, 0.0741, 0.5633], ["O", 0.9431, 0.2565, 0.2561], ["O", 0.815, 0.4921, 0.9912], ["O", 0.1724, 0.2543, 0.633], ["O", 0.9549, 0.5876, 0.7628], ["Zr", 0.3252, 0.1771, 0.0989], ["Zr", 0.8507, 0.3958, 0.1475], ["Zr", 0.6928, 0.3987, 0.4448], ["Ga", 0.6469, 0.2098, 0.1799], ["O", 0.5897, 0.3113, 0.569], ["O", 0.3818, 0.3889, 0.7367], ["O", 0.3279, 0.85, 0.8372], ["Zr", 0.3472, 0.2692, 0.5824], ["O", 0.515, 0.7159, 0.9076], ["Zr", 0.1777, 0.9323, 0.9442], ["Zr", 0.6535, 0.1068, 0.5951], ["O", 0.0851, 0.9533, 0.1011], ["O", 0.2948, 0.242, 0.9277], ["O", 0.7517, 0.7034, 0.8325], ["O", 0.8915, 0.5145, 0.2779], ["O", 0.4154, 0.5765, 0.2416], ["O", 0.7091, 0.7297, 0.5643], ["O", 0.7512, 0.0884, 0.7466], ["Zr", 0.6585, 0.5909, 0.9298], ["Zr", 0.9576, 0.3257, 0.5808], ["O", 0.9575, 0.6763, 0.5361], ["O", 0.003, 0.1018, 0.6851], ["O", 0.5411, 0.8243, 0.1542], ["Ga", 0.2525, 0.8128, 0.4971], ["O", 0.6717, 0.8242, 0.3581], ["O", 0.1347, 0.877, 0.6005], ["O", 0.819, 0.4636, 0.5571], ["O", 0.7821, 0.2169, 0.0797], ["Zr", 0.1312, 0.221, 0.814], ["Zr", 0.5796, 0.6811, 0.2682], ["O", 0.5076, 0.9985, 0.4415], ["O", 0.9624, 0.3256, 0.7615], ["O", 0.9888, 0.9673, 0.4372], ["O", 0.5762, 0.9499, 0.6544], ["O", 0.3277, 0.0177, 0.0155], ["O", 0.606, 0.0537, 0.1027], ["Zr", 0.0336, 0.5961, 0.3591], ["O", 0.0522, 0.0926, 0.9227], ["O", 0.2209, 0.6563, 0.4521], ["Zr", 0.2187, 0.608, 0.1033], ["O", 0.8898, 0.8542, 0.6681], ["Zr", 0.0518, 0.7357, 0.695], ["O", 0.4821, 0.169, 0.692], ["O", 0.8406, 0.0142, 0.9613], ["O", 0.2289, 0.0553, 0.7793], ["O", 0.2658, 0.2094, 0.3949], ["O", 0.5174, 0.4535, 0.9391], ["Zr", 0.7919, 0.6158, 0.6794], ["Zr", 0.5483, 0.8176, 0.5312], ["Zr", 0.368, 0.6793, 0.7712], ["Zr", 0.9615, 0.1311, 0.085], ["O", 0.6861, 0.1217, 0.3172], ["Ga", 0.3459, 0.0546, 0.3887], ["O", 0.0716, 0.5791, 0.0156], ["O", 0.1467, 0.4779, 0.2551], ["O", 0.6717, 0.4951, 0.7596], ["O", 0.045, 0.8518, 0.8433], ["O", 0.3752, 0.8456, 0.6095], ["Zr", 0.6717, 0.0836, 0.9324], ["O", 0.2085, 0.6549, 0.7002], ["Zr", 0.988, 0.465, 0.9022], ["O", 0.525, 0.9824, 0.8811], ["O", 0.4649, 0.6386, 0.6085]]}, "structure_after_r2scan": {"lattice_angstrom": [[11.18, 0.151, -0.279], [0.151, 10.926, -0.096], [-0.279, -0.096, 11.021]], "sites_fractional": [["O", 0.6244, 0.2415, 0.8754], ["O", 0.969, 0.3157, 0.0233], ["O", 0.5929, 0.5539, 0.4105], ["O", 0.3192, 0.4105, 0.0792], ["Zr", 0.0513, 0.8839, 0.2697], ["Zr", 0.5582, 0.3574, 0.7627], ["O", 0.058, 0.4303, 0.4579], ["Zr", 0.3961, 0.5695, 0.4487], ["O", 0.6798, 0.3683, 0.2465], ["O", 0.3211, 0.5826, 0.9285], ["Zr", 0.45, 0.8781, 0.0011], ["O", 0.6259, 0.588, 0.1269], ["Zr", 0.8752, 0.1093, 0.3779], ["O", 0.1584, 0.1963, 0.1601], ["O", 0.214, 0.9384, 0.3776], ["Zr", 0.8458, 0.8248, 0.4764], ["Zr", 0.12, 0.0458, 0.5672], ["Zr", 0.1179, 0.3066, 0.3125], ["O", 0.4033, 0.0651, 0.2378], ["Zr", 0.916, 0.9825, 0.7927], ["O", 0.4359, 0.7567, 0.395], ["Zr", 0.5698, 0.9778, 0.2759], ["O", 0.1453, 0.4013, 0.8581], ["Ga", 0.3047, 0.4142, 0.8984], ["O", 0.4072, 0.398, 0.4911], ["O", 0.1294, 0.7157, 0.2379], ["O", 0.826, 0.2634, 0.4733], ["O", 0.4942, 0.2605, 0.1341], ["O", 0.9086, 0.0171, 0.2227], ["O", 0.2757, 0.7843, 0.055], ["Zr", 0.4963, 0.444, 0.1193], ["O", 0.9229, 0.7648, 0.3182], ["O", 0.7687, 0.0074, 0.5013], ["Zr", 0.3909, 0.0007, 0.7281], ["O", 0.0399, 0.1828, 0.4506], ["O", 0.3036, 0.0787, 0.5539], ["O", 0.942, 0.2515, 0.2458], ["O", 0.8173, 0.5006, 0.9956], ["O", 0.1581, 0.2683, 0.6362], ["O", 0.9576, 0.5908, 0.7639], ["Zr", 0.3219, 0.189, 0.0931], ["Zr", 0.8415, 0.3921, 0.1459], ["Zr", 0.6945, 0.3994, 0.4561], ["Ga", 0.6475, 0.2048, 0.1779], ["O", 0.6297, 0.2982, 0.5899], ["O", 0.3795, 0.3994, 0.743], ["O", 0.3294, 0.8531, 0.8402], ["Zr", 0.3292, 0.2727, 0.5853], ["O", 0.518, 0.7253, 0.915], ["Zr", 0.1767, 0.9145, 0.9606], ["Zr", 0.644, 0.0967, 0.5983], ["O", 0.0815, 0.9532, 0.1069], ["O", 0.2925, 0.2353, 0.9145], ["O", 0.7535, 0.7137, 0.8467], ["O", 0.9031, 0.5096, 0.2676], ["O", 0.4155, 0.5709, 0.24], ["O", 0.7099, 0.7331, 0.568], ["O", 0.7481, 0.0685, 0.752], ["Zr", 0.6613, 0.5989, 0.9378], ["Zr", 0.9692, 0.3331, 0.5755], ["O", 0.9671, 0.675, 0.5249], ["O", 0.9922, 0.1008, 0.6811], ["O", 0.5157, 0.8268, 0.1683], ["Ga", 0.2597, 0.8091, 0.4867], ["O", 0.6637, 0.8248, 0.3635], ["O", 0.1384, 0.862, 0.5909], ["O", 0.8189, 0.4748, 0.5625], ["O", 0.7708, 0.2076, 0.0734], ["Zr", 0.1208, 0.2182, 0.8135], ["Zr", 0.5705, 0.6827, 0.2714], ["O", 0.5062, 0.0086, 0.4475], ["O", 0.958, 0.3296, 0.7582], ["O", 0.9812, 0.9592, 0.4407], ["O", 0.5686, 0.9474, 0.6613], ["O", 0.3184, 0.0212, 0.0127], ["O", 0.6029, 0.0336, 0.0991], ["Zr", 0.0382, 0.5978, 0.3554], ["O", 0.053, 0.0868, 0.9195], ["O", 0.2288, 0.6469, 0.4536], ["Zr", 0.2264, 0.6047, 0.1095], ["O", 0.8931, 0.8442, 0.666], ["Zr", 0.0587, 0.7272, 0.6878], ["O", 0.4688, 0.1778, 0.6796], ["O", 0.8483, 0.0099, 0.962], ["O", 0.2172, 0.0574, 0.7529], ["O", 0.2721, 0.2305, 0.3903], ["O", 0.5345, 0.4534, 0.9432], ["Zr", 0.7889, 0.6251, 0.6937], ["Zr", 0.5432, 0.8124, 0.5398], ["Zr", 0.3711, 0.6771, 0.7796], ["Zr", 0.9631, 0.126, 0.0819], ["O", 0.685, 0.1207, 0.3162], ["Ga", 0.3366, 0.0633, 0.3861], ["O", 0.0792, 0.5779, 0.0176], ["O", 0.1574, 0.4755, 0.2553], ["O", 0.6686, 0.5074, 0.7636], ["O", 0.053, 0.8465, 0.8385], ["O", 0.3724, 0.8489, 0.612], ["Zr", 0.6777, 0.0823, 0.9342], ["O", 0.2144, 0.642, 0.7083], ["Zr", 0.9839, 0.4662, 0.9066], ["O", 0.5179, 0.996, 0.8785], ["O", 0.4673, 0.6399, 0.6148]]}, "run_times": ["r²SCAN and HSE06 on the channel's crystal in our DFT code (8 atoms): 8 s on 16 vCPUs (Intel Xeon).", "melt, quench and vibrations of the glass with PET-MAD, 6 runs (103 atoms): 2,707 to 3,228 s each on 4 vCPUs (AMD EPYC).", "r²SCAN relaxation of the glass in our DFT code, 6 runs (103 atoms): 132 to 308 s each on 16 vCPUs (AMD EPYC).", "levels of the glass in our DFT code, once with HSE06 and twice with dielectric-dependent PBE0, 6 runs (103 atoms): 269 to 403 s each on 16 vCPUs (AMD EPYC, Intel Xeon).", "melt and quench of the insulator on the channel with PET-MAD, 10 runs (283 atoms): 872 to 1,449 s each on 16 vCPUs (AMD EPYC, Intel Xeon).", "r²SCAN relaxation of the stack in our DFT code, 10 runs (379 atoms): 278 to 440 s each on 16 vCPUs (Intel Xeon)."]}